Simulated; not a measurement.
{"formula": "LiCdAs", "space_group": "F-43m", "property": "lattice thermal conductivity", "of": {"temperature_K": 300}, "method": {"name": "the phonons' Boltzmann equation with three-phonon, four-phonon and isotope scattering, and wave-like tunnelling between branches, on forces from r²SCAN", "program": "The DFT code, phono3py 4.13 and FourPhonon 1.3, with our own scripts for the force constants", "known_error": "In our test of r²SCAN near 300 K on 44 crystals that are bonded in three dimensions, it lay typically 13% above single crystals' measured values and 50% above polycrystals', and one in ten was off by a factor of 2."}, "notes": ["The crystal is taken as perfectly ordered, and any mixing of its elements on one kind of site, as in a solid solution, would usually lower the conductivity, and greatly if their masses differ widely.", "The conductivity is a mean over directions, for the perfect lattice as it is at 0 K, whether or not that survives to this temperature.", "The force constants were fitted to the forces in 78 randomly displaced supercells, with Born charges found by perturbation theory with r²SCAN.", "The strongest bonds set the cubic forces' share, which says little of a loosely held atom.", "The carriers' medians are weighted by the heat that each mode carries, and that of the free path needn't be the product of the other two. These medians follow whichever modes still carry the heat, so more scattering can raise them.", "Branches are counted from the lowest at each wavevector.", "The phonons' mesh has 4,913 wavevectors, and a listed mode's share of the heat is that of all its equivalent wavevectors together. The modes nearest Γ also stand for the longer waves that the mesh misses, so their shares, and those of the lowest frequencies, depend on the mesh. The four-phonon rates are sampled at random, so the lifetime and share of a mode that is scattered mostly that way can be far off.", "Tunnelling between branches is in the conductivity, and is left out of the shares of the heat and of the medians.", "The grains' walls are taken to scatter every phonon.", "Wavevectors q are in the reciprocal axes of the conventional cell."], "caution": "The crystal's structure or ground state is in some doubt; see the notes after the results.", "values": {"conductivity_W_per_m_K": 7.6, "isotopically_pure_conductivity_W_per_m_K": 7.8, "conductivity_in_100_nm_grains_W_per_m_K": 2.8, "frequency_below_which_heat_is_carried_in_100_nm_grains_cm-1": {"50%": 49, "90%": 74}, "percent_of_heat_by_the_lowest_three_branches_in_100_nm_grains": 99, "lattice_thermal_diffusivity_mm2_per_s": 4.0, "isochoric_heat_capacity_MJ_per_m3_K": 1.88, "heat_carriers": {"median_free_path_nm": 200, "median_speed_km_per_s": 2.4, "median_lifetime_ps": 67, "percent_of_heat_capacity_that_carries_half_the_heat": 0.22}, "frequency_below_which_heat_is_carried_cm-1": {"50%": 38, "90%": 64}, "percent_of_heat_by_frequency_cm-1": {"0 to 20": 30, "20 to 30": 15, "30 to 40": 6, "40 to 50": 25, "50 to 60": 8, "60 to 70": 10, "70 to 80": 4, "over 80": 3}, "percent_of_heat_by_branch": {"1": 32, "2": 34, "3": 33, "4": 0, "5": 0, "6": 0, "7 to 9": 0}, "modes_that_carry_the_most_heat": [{"branch": 1, "at": "q = (1/17, 1/17, 1/17)", "equivalent_wavevectors": 8, "frequency_cm-1": 13, "speed_km_per_s": 2.4, "lifetime_ps": 900, "percent_of_heat": 13.2}, {"branch": 2, "at": "q = (1/17, 1/17, 1/17)", "equivalent_wavevectors": 8, "frequency_cm-1": 13, "speed_km_per_s": 2.4, "lifetime_ps": 900, "percent_of_heat": 13.2}, {"branch": 3, "at": "q = (3/17, 1/17, 1/17)", "equivalent_wavevectors": 24, "frequency_cm-1": 43, "speed_km_per_s": 3.9, "lifetime_ps": 78, "percent_of_heat": 6.6}, {"branch": 3, "at": "q = (1/17, 1/17, 1/17)", "equivalent_wavevectors": 8, "frequency_cm-1": 24, "speed_km_per_s": 4.3, "lifetime_ps": 84, "percent_of_heat": 4.1}, {"branch": 3, "at": "q = (2/17, 0, 0)", "equivalent_wavevectors": 6, "frequency_cm-1": 26, "speed_km_per_s": 4.1, "lifetime_ps": 120, "percent_of_heat": 3.7}, {"branch": 3, "at": "q = (2/17, 2/17, 2/17)", "equivalent_wavevectors": 8, "frequency_cm-1": 46, "speed_km_per_s": 4.0, "lifetime_ps": 100, "percent_of_heat": 3.1}, {"branch": 3, "at": "q = (2/17, 2/17, 0)", "equivalent_wavevectors": 12, "frequency_cm-1": 37, "speed_km_per_s": 4.0, "lifetime_ps": 44, "percent_of_heat": 2.1}, {"branch": 2, "at": "q = (2/17, 0, 0)", "equivalent_wavevectors": 6, "frequency_cm-1": 16, "speed_km_per_s": 2.5, "lifetime_ps": 180, "percent_of_heat": 2.0}], "heat_capacity_weighted_anharmonic_linewidth_percent_of_frequency": 3.0, "that_linewidth_without_four_phonon_scattering_percent": 1.7, "cubic_forces_at_classical_thermal_displacements_percent_of_harmonic": 25, "four_phonon_percent_of_heat_carrying_phonons_scattering": 21, "tunnelling_percent_of_conductivity": 1}, "structure": {"cell": {"a": 6.278}, "sites": [["Li", "4a", 0, 0, 0], ["Cd", "4b", 0.5, 0.5, 0.5], ["As", "4c", 0.25, 0.25, 0.25]], "relaxed_in": "r²SCAN", "starting_structure": "a calculated one from the Materials Project"}, "ground_state": {"method": "r²SCAN", "program": "dft", "energy_above_hull_meV_per_atom": 0, "magnetic_order": "none"}, "notes_on_the_results": {"notes": ["The conductivity would be 31% higher without four-phonon scattering, and 1% lower in the relaxation-time approximation.", "Our own correction for the longest sound waves, which phono3py's mesh samples poorly, gives 17% of the conductivity.", "By the fitted force constants, the lowest optical mode at Γ is 153 cm⁻¹, with 59% of its kinetic energy on As and 41% on Cd; and the lowest mode of the waves that double the cell, at L, is 54 cm⁻¹, moving the atoms mostly across the wavevector, with 67% of its kinetic energy on Cd and 32% on As. A mode can be low because its atoms are heavy, so these shares needn't show which atom is held most loosely.", "A separate calculation of its harmonic spectrum, by frozen waves, found no imaginary mode at its own wavevectors.", "The remaining notes are on the crystal's structure and ground state.", "Learned potentials relaxed some other structures of this formula and put them higher, and DFT didn't calculate them, so one may still be lower.", "In r²SCAN, a gap as narrow as this crystal's is often half the real one, or less."]}, "run_times": {"this_property": ["Drawing of randomly displaced supercells: 1 s on 4 vCPUs (AMD EPYC).", "r²SCAN single point, 82 runs: from 8 s (24 atoms, 36 k-points) to 45 s (30 atoms, 80 k-points) on 16 vCPUs (AMD EPYC), summing to 24 min.", "r²SCAN DFPT permittivity and Born charges with their ground state (3 atoms, 9×9×9 k-mesh, further k-points of its own for the field's response): 16 s on 4 vCPUs (AMD EPYC).", "phono3py and FourPhonon, phonon Boltzmann transport with three-phonon scattering and randomly sampled four-phonon processes, after a fit of force constants to given forces (3 atoms, 4,913 three-phonon q-points): 76 s on 16 vCPUs (Intel Xeon).", "Together these used 6.7 vCPU-hours."]}}